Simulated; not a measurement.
{"formula": "Ag2AuPS4", "space_group": "Fmm2", "property": "infrared spectrum", "method": {"name": "r²SCAN, from the harmonic vibrations at Γ and the Born charges", "program": "dft", "known_error": "In our tests of r²SCAN on 200 measured infrared and Raman lines of 41 crystals, half of the frequencies were within 1.6% and nine in ten within 7%, soft ones worst, but no intensity was compared with a measurement."}, "notes": ["By symmetry, the optical modes are 3A2, seen in Raman spectra alone; and 6A1 + 6B1 + 6B2, seen in both Raman and infrared spectra.", "Only a few kinds of bond are examined in naming a mode's motion, so it may also stretch others.", "The lines are at their harmonic, transverse frequencies, and a negative one is imaginary. Stability away from Γ wasn't calculated. Intensities are areas, averaged over directions and for a mole of the formula as it's written. A relative one has the largest as 100, and is null where symmetry forbids the line. Brackets give the direction of the field that is absorbed. Only the main shares of the kinetic energy are given.", "The values leave out spin–orbit coupling.", "The remaining notes are on the crystal's structure and ground state.", "r²SCAN puts Cu's and Ag's filled d levels too high, so such a compound's gap is typically 0.6 to 1.1 eV too narrow, and can close."], "caution": "Some of these results are doubtful; see the notes after them.", "structure": {"cell": {"a": 7.624, "b": 8.715, "c": 10.742}, "sites": [["Ag", "8b", 0.25, 0.25, 0], ["Au", "4a", 0, 0, 0.1752], ["P", "4a", 0, 0, 0.7515], ["S", "8c", 0, 0.2011, 0.8431], ["S", "8d", 0.2063, 0, 0.6175]], "relaxed_in": "r²SCAN", "starting_structure": "a calculated one from the Alexandria database"}, "values": {"infrared_active_lines": 18, "strongest_line_cm-1": 563, "its_intensity_km_per_mol": 836, "total_intensity_km_per_mol": 2407, "highest_polar_longitudinal_frequency_cm-1": 595, "lines": [{"frequency_cm-1": -18, "symmetry": "B2 (∥ b)", "relative_intensity": 0, "raman_active": true, "kinetic_energy": "Ag 66%, S 17%, Au 17%"}, {"frequency_cm-1": 17, "symmetry": "B1 (∥ a)", "relative_intensity": 0, "raman_active": true, "kinetic_energy": "Ag 47%, Au 38%"}, {"frequency_cm-1": 40, "symmetry": "A2", "relative_intensity": null, "raman_active": true, "kinetic_energy": "Ag 93%"}, {"frequency_cm-1": 41, "symmetry": "B2 (∥ b)", "relative_intensity": 1, "raman_active": true, "kinetic_energy": "Au 45%, Ag 44%"}, {"frequency_cm-1": 57, "symmetry": "A1 (∥ c)", "relative_intensity": 0, "raman_active": true, "kinetic_energy": "Au 61%, Ag 32%"}, {"frequency_cm-1": 75, "symmetry": "B1 (∥ a)", "relative_intensity": 1, "raman_active": true, "kinetic_energy": "Ag 90%"}, {"frequency_cm-1": 82, "symmetry": "B2 (∥ b)", "relative_intensity": 5, "raman_active": true, "kinetic_energy": "S 50%, Ag 31%, P 15%"}, {"frequency_cm-1": 137, "symmetry": "A1 (∥ c)", "relative_intensity": 8, "raman_active": true, "kinetic_energy": "S 52%, Ag 30%, P 16%", "motion": "shifts PS₄ groups"}, {"frequency_cm-1": 145, "symmetry": "B1 (∥ a)", "relative_intensity": 6, "raman_active": true, "kinetic_energy": "S 62%, Ag 22%"}, {"frequency_cm-1": 193, "symmetry": "B2 (∥ b)", "relative_intensity": 2, "raman_active": true, "kinetic_energy": "S 78%, Ag 17%", "motion": "turns PS₄ groups"}, {"frequency_cm-1": 210, "symmetry": "A2", "relative_intensity": null, "raman_active": true, "kinetic_energy": "S 99%", "motion": "turns PS₄ groups"}, {"frequency_cm-1": 219, "symmetry": "A1 (∥ c)", "relative_intensity": 0, "raman_active": true, "kinetic_energy": "S 91%", "motion": "bends PS₄ groups"}, {"frequency_cm-1": 264, "symmetry": "A2", "relative_intensity": null, "raman_active": true, "kinetic_energy": "S 94%", "motion": "bends PS₄ groups"}, {"frequency_cm-1": 268, "symmetry": "B1 (∥ a)", "relative_intensity": 0, "raman_active": true, "kinetic_energy": "S 60%, P 25%", "motion": "stretches Au–S"}, {"frequency_cm-1": 274, "symmetry": "B1 (∥ a)", "relative_intensity": 0, "raman_active": true, "kinetic_energy": "S 89%"}, {"frequency_cm-1": 275, "symmetry": "B2 (∥ b)", "relative_intensity": 4, "raman_active": true, "kinetic_energy": "S 84%", "motion": "bends PS₄ groups"}, {"frequency_cm-1": 337, "symmetry": "A1 (∥ c)", "relative_intensity": 1, "raman_active": true, "kinetic_energy": "S 90%", "motion": "bends PS₄ groups"}, {"frequency_cm-1": 408, "symmetry": "A1 (∥ c)", "relative_intensity": 1, "raman_active": true, "kinetic_energy": "S 98%", "motion": "stretches P–S symmetrically"}, {"frequency_cm-1": 412, "symmetry": "B1 (∥ a)", "relative_intensity": 72, "raman_active": true, "kinetic_energy": "P 54%, S 45%", "motion": "stretches P–S antisymmetrically"}, {"frequency_cm-1": 500, "symmetry": "A1 (∥ c)", "relative_intensity": 82, "raman_active": true, "kinetic_energy": "P 57%, S 43%", "motion": "stretches P–S antisymmetrically"}, {"frequency_cm-1": 563, "symmetry": "B2 (∥ b)", "relative_intensity": 100, "raman_active": true, "kinetic_energy": "P 63%, S 37%", "motion": "stretches P–S antisymmetrically"}]}, "ground_state": {"method": "r²SCAN", "program": "dft", "energy_above_hull_meV_per_atom": 59, "magnetic_order": "none"}, "notes_on_the_results": {"notes": ["The second strongest line, at 500 cm⁻¹, is 82% as strong as the strongest, so a small error could make them change places.", "The Born charges, as means over directions and each element's atoms, are 1.13 for Ag, 0.62 for Au, 3.36 for P and −1.56 for S. A line's dipole needn't follow from the mean Born charges, since their principal values run from 0.30 to 0.91 for Au and from −3.14 to −0.73 for S.", "The lowest vibration at Γ, at 18i cm⁻¹, is too near zero to tell whether the crystal would distort."]}, "run_times": {"this_property": ["r²SCAN DFPT Γ-point phonons, permittivity and Born charges with their ground state (8 atoms, 105 k-points, further k-points of its own for the field's response): 54 s on 16 vCPUs (Intel Xeon).", "r²SCAN DFPT Γ-point phonons with their ground state (8 atoms, 384 k-points): 78 s on 16 vCPUs (Intel Xeon).", "Together these used 35 vCPU-minutes."]}}